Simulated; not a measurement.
{"formula": "WSeS", "space_group": "P-3m1", "property": "point defect", "of": {"defect": "S vacancy", "site": ["S", "2d", "1/3", "2/3", 0.9393]}, "method": {"name": "HSE06 supercell at one k-point, with the atoms held where r²SCAN+rVV10 left them after a search in PBEsol, and corrected for its size", "program": "VASP 6.6.1, with our DFT code for the band gap and the permittivities, and pydefect 0.10.1 for the correction", "known_error": "Seven anion vacancies' levels were 0.5 eV from measured ones on average."}, "notes": ["Charges from +2 to −2 were calculated, in a supercell of 108 atoms whose images lie 9.7 Å apart. There, at one mean-value k-point, away from Γ, VASP relaxed ten defect structures with PBEsol, and then, with r²SCAN+rVV10, the best at each charge that the defect held. A relaxation stops, often at its first step in the second functional, once it is predicted to gain under 4 meV more in the first or 8 meV in the second, and that gain is counted. One that runs out of steps may have up to 50 meV left. The size correction (after Kumagai and Oba) uses a static permittivity taken as 5.9 to 14.1 by axis. In our DFT code's perturbation theory with r²SCAN a polar vibration is too near zero in frequency to fix the permittivity, and that vibration is taken as real and very soft. Of two sites it is on the one that is lowest at a charge of +2, by 0.00 eV in PBEsol. Its other charges were started only there, and on another site its levels may differ.", "The remaining notes are on the crystal's structure and ground state.", "With spin–orbit coupling a gap in r²SCAN+rVV10 is usually too narrow, so it needn't be nearer the real one than the gap without."], "caution": "Some of these results are doubtful; see the notes after them.", "structure": {"cell": {"a": 3.232, "c": 25.659}, "sites": [["W", "2d", "1/3", "2/3", 0.1207], ["W", "2d", "1/3", "2/3", 0.6293], ["Se", "2d", "1/3", "2/3", 0.3048], ["Se", "2d", "1/3", "2/3", 0.4365], ["S", "2d", "1/3", "2/3", 0.8191], ["S", "2d", "1/3", "2/3", 0.9393]], "relaxed_in": "r²SCAN+rVV10", "starting_structure": "a calculated one from the Alexandria database"}, "values": {"stable_charges": null, "transition_levels": null}, "ground_state": {"method": "r²SCAN+rVV10", "program": "our DFT code", "energy_above_hull_meV_per_atom": 13, "magnetic_order": "none"}, "notes_on_the_results": {"notes": ["VASP then ran HSE06 on three of the defect's structures and on the perfect cell, with the atoms held. Those are the states that were stable in r²SCAN or might become so, and the hybrid hasn't tested any other charge. The valence-band top is the perfect cell's highest level, moved by r²SCAN's step from its k-point to the true top, and the gap of 1.2 eV is HSE06's by our DFT code. These values leave out spin–orbit coupling, which narrows the ground state's gap by 0.11 eV.", "Its levels in HSE06 aren't settled, since not every run finished soundly.", "Counting from the valence-band top, the study from r²SCAN+rVV10's energies, in the same gap, has (0/−1) at 0.96 eV; (−1/−2) at 1.15 eV.", "These further numbers aren't settled. By HSE06's own states, at 0 and −1, (0/−1) lies 0.16 eV below the conduction-band bottom.", "The remaining notes are on the crystal's structure and ground state.", "At its size, the gap in r²SCAN+rVV10 is typically 20 to 40% too narrow, by our tests, and can be under half the real one."]}, "run_times": {"this_property": ["Our DFT code, r²SCAN single point, 2 runs (12 atoms): 7 s (49 k-points) and 13 s (225 k-points) on 4 vCPUs (AMD EPYC).", "Our DFT code, r²SCAN single point with band energies (12 atoms, 144 k-points, bands at 122 k-points): 13 s on 16 vCPUs (AMD EPYC).", "Our DFT code, r²SCAN single point with band energies, 2 runs (12 atoms, 144 k-points): 8 s (bands at 4 k-points) and 9 s (bands at 21 k-points) on 4 vCPUs (AMD EPYC).", "Our DFT code, HSE06 single point with band energies (12 atoms, 144 k-points, bands at 2 k-points): 3.6 min on 16 vCPUs (AMD EPYC).", "Our DFT code, HSE06 single point (12 atoms, 144 k-points): 96 s on 16 vCPUs (AMD EPYC).", "Our DFT code, r²SCAN DFPT Γ-point phonons, permittivity and Born charges with their ground state (12 atoms, 144 k-points, further k-points of its own for the field's response): 68 s on 16 vCPUs (AMD EPYC).", "pydefect, finite-size charge corrections, 11 runs: 2 to 3 s each on 4 vCPUs, summing to 25 s.", "Its runs, timed or not, include those on the perfect crystal, and the semilocal search for the defect's structures."]}}